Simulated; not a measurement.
{"formula": "YPtCrO6", "space_group": "P-31c", "property": "Bader charges", "method": {"name": "r²SCAN, with Bader's analysis of the density", "program": "our DFT code", "known_error": "In our tests on over 100 crystals, our DFT code's and VASP's mean charges of an element differed by 0.01 e in the median, and by about 0.3 e at most, in perchlorates, where our DFT code's match a calculation with all the electrons."}, "notes": ["A Bader charge is not an oxidation state: in a salt it's usually smaller, and in an alloy it also counts how the atoms share the space.", "Our own script averages the atoms' charges, and gives any maximum of the density on a bond between two like atoms of a non-metal or metalloid to those atoms.", "Electrons between the atoms, as in an electride, count as an atom's unless the density has a maximum there.", "The values leave out spin–orbit coupling.", "The remaining notes are on the crystal's structure and ground state.", "Without a U, r²SCAN can turn an insulating oxide or halide with moments into a metal.", "r²SCAN can give a metal moments that are too large, or that the real one lacks, and can choose the wrong order."], "caution": "The crystal's structure or ground state is in some doubt; see the notes after the results.", "structure": {"cell": {"a": 5.076, "c": 9.611}, "sites": [["Y", "2b", 0, 0, 0], ["Pt", "2c", "1/3", "2/3", 0.25], ["Cr", "2d", "2/3", "1/3", 0.25], ["O", "12i", 0.015, 0.3718, 0.6405]], "relaxed_in": "r²SCAN", "starting_structure": "a calculated one from the Open Quantum Materials Database"}, "values": {"mean_charges_e": {"Y": 2.34, "Pt": 1.75, "Cr": 2.14, "O": -1.04}, "mean_basin_volumes_Å3": {"Y": 12.9, "Pt": 12.1, "Cr": 6.4, "O": 12.6}}, "ground_state": {"method": "r²SCAN", "program": "our DFT code", "energy_above_hull_meV_per_atom": 146, "magnetic_order": "ferromagnetic"}, "notes_on_the_results": {"notes": ["The remaining notes are on the crystal's structure and ground state.", "A distortion to a lower symmetry strains the crystal by up to 0.5% and shifts atoms by up to 0.02 Å, which is averaged out in the structure that is given."]}, "run_times": {"this_property": ["Our DFT code, r²SCAN single point with Bader charges (18 atoms, 432 k-points, spin-polarised): 66 s on 16 vCPUs (AMD EPYC)."]}}